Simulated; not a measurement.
{"formula": "MoFeNiPt", "space_group": "I-4m2", "property": "plasma frequency and Fermi velocity", "method": {"name": "r²SCAN", "program": "The DFT code and BoltzTraP2 26.3.1", "known_error": "In our tests on 28 metals, its plasma frequencies missed the measured ones by 13% in the median and were mostly too high, most of all in the magnets Fe and FeSn, at 1.7 and 2.6 times the measured."}, "notes": ["BoltzTraP2 interpolated the bands from 330 irreducible k-points. The sums over the Fermi surface are at 300 K, without spin–orbit coupling. The plasma frequency is Drude's, unscreened. All electrons are taken to have one mean free path λ, which isn't calculated. Correlations that make electrons heavier are left out.", "These are the figures of the magnetic order that is given, and can change much with that order.", "The remaining notes are on the crystal's structure and ground state.", "r²SCAN puts the magnetic metals Cr, Fe and Co too low in energy beside many of their compounds, so one that has been made can seem unstable, most of all where that element is among its competing phases.", "r²SCAN can give a metal moments that are too large, or that the real one lacks, and can choose the wrong order."], "structure": {"cell": {"a": 3.675, "c": 7.841}, "sites": [["Mo", "2a", 0, 0, 0], ["Fe", "2b", 0, 0, 0.5], ["Ni", "2c", 0, 0.5, 0.25], ["Pt", "2d", 0, 0.5, 0.75]], "relaxed_in": "r²SCAN", "starting_structure": "a calculated one from the Alexandria database"}, "values": {"plasma_frequency_eV": 3.8, "rms_fermi_velocity_1e5_m_per_s": 3.23, "resistivity_times_mean_free_path_1e-16_ohm_m2": 12.7, "lowest_plasma_frequency_eV": 3.36, "highest_plasma_frequency_eV": 4.0, "resistivity_times_mean_free_path_along_best_axis_1e-16_ohm_m2": 11.3, "resistivity_times_mean_free_path_along_worst_axis_1e-16_ohm_m2": 16.5, "spin_polarisation_of_current_percent": -9}, "ground_state": {"method": "r²SCAN", "program": "dft", "energy_above_hull_meV_per_atom": 110, "magnetic_order": "ferromagnetic"}, "notes_on_the_results": {"notes": ["The plasma frequency is 4.00 eV in the ab plane and 3.36 along c, with a root mean square of 3.80.", "The resistivity times λ is 11.3 × 10⁻¹⁶ Ω m² in the ab plane and 16.5 along c, with a harmonic mean of 12.7.", "The mean plasma frequency is 2.56 eV for the majority spin and 2.81 eV for the minority spin, which add in squares. In these sums the two spins have 0.34 and 0.36 states per eV and atom, with root-mean-square velocities of 3.10 and 3.36 × 10⁵ m/s. With one relaxation time, the current's spin polarisation is 9%, in favour of the minority spin."]}, "run_times": {"this_property": ["r²SCAN single point with band energies, 3 runs (4 atoms, 4,800 k-points, spin-polarised): from 18 s (bands at 153 k-points) to 22 s (bands at 320 k-points) on 16 vCPUs (AMD EPYC), summing to 62 s.", "BoltzTraP2, band interpolation and Boltzmann transport, 2 runs (4 atoms): 14 s (11 bands, 153 irreducible k-points) and 17 s (12 bands, 330 irreducible k-points) on 4 vCPUs (AMD EPYC).", "Together these used 19 vCPU-minutes."]}}